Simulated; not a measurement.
{"formula": "RbInI2", "space_group": "R-3m", "property": "refractive index and optical absorption", "method": {"name": "r²SCAN+rVV10 by independent particles, moved to HSE06's gap, without excitons, local fields, phonons or spin–orbit coupling", "program": "dft", "known_error": "In our tests on 54 crystals with direct gaps over 1.2 eV, it missed the refractive index measured below the gap by 3% on average, while Abbe numbers were about a quarter too high, and absorption near the edge was often only half the measured."}, "notes": ["If p, d or f levels of I form a band edge, spin–orbit coupling mixes them, which can shrink the spread between polarisations.", "The onsets share the error of HSE06's gap. In our tests on 31 oxides and halides of Zn, Cd, Ga, In, Ge, Sn or Sb, HSE06's gap was nearly always narrower than the measured one, by 0.55 eV on average.", "Coordinates of k are in the reciprocal axes of the conventional cell.", "The remaining notes are on the crystal's structure and ground state.", "The gap of a halide in r²SCAN+rVV10 is typically 25 to 35% too narrow, by our tests."], "caution": "Some of these results are doubtful; see the notes after them.", "values": {"refractive_index_at_long_wavelengths": 2.05, "electronic_permittivity": 4.22, "refractive_index_at_589_nm": 2.17, "refractive_index_at_589_nm_by_polarisation": {"across c": 2.18, "along c": 2.15}, "birefringence_at_long_wavelengths": 0.022, "birefringence_at_589_nm": 0.025, "abbe_number": 12, "onset_of_direct_absorption_at_1_per_μm_eV": 3.36, "onset_above_band_gap_eV": 0.15, "onset_of_direct_absorption_at_10_per_μm_eV": 3.81, "direct_absorption_at_589_nm_per_μm": 0, "efficiency_of_an_ideal_solar_cell_0.5_μm_thick_by_direct_absorption_percent": 2.0}, "structure": {"cell": {"a": 5.028, "c": 24.685}, "sites": [["Rb", "3a", 0, 0, 0], ["In", "3b", 0, 0, 0.5], ["I", "6c", 0, 0, 0.2455]], "relaxed_in": "r²SCAN+rVV10", "starting_structure": "a calculated one from the Alexandria database"}, "ground_state": {"method": "r²SCAN+rVV10", "program": "dft", "energy_above_hull_meV_per_atom": 46, "magnetic_order": "none"}, "notes_on_the_results": {"notes": ["Every transition is moved up by 0.43 eV, which makes the least direct gap 3.22 eV, as in HSE06. That is also its band gap.", "The transition across r²SCAN+rVV10's least direct gap, at the zone-boundary point k = (0, 0, 1.5), is allowed: its Kane energy 2|p|²/m is 1.11 eV, as a mean over polarisations (0.00 across c and 3.3 along c).", "Some polarisation reaches 1 per μm at 3.24 eV, and at 3.64 eV all of them do, a spread of 0.40 eV. By axis, it is first reached at 3.64 eV across c and 3.24 eV along c.", "Up to 10 eV, the mean ε₂, smoothed by 0.1 eV, has peaks of 10 at 5.0 eV, 7.6 at 6.3 eV and 2.6 at 8.3 eV.", "Spin–orbit coupling, which is left out, narrows the least direct gap by 0.11 eV, and may move the onsets by as much."]}, "run_times": {"this_property": ["HSE06 single point with band energies (4 atoms, 64 k-points, bands at 5 k-points): 13 s on 16 vCPUs (Intel Xeon).", "r²SCAN+rVV10 single point with independent-particle optics (4 atoms, 108 k-points, 59 bands, k·p interpolation between the k-points): 26 s on 4 vCPUs (Intel Xeon).", "r²SCAN+rVV10 single point with independent-particle optics (4 atoms, 108 k-points, 1 k-point for the optics, 12 empty bands): 15 s on 4 vCPUs (Intel Xeon).", "Together these used 6.2 vCPU-minutes."]}}